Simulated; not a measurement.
{"molecule": "OsS2", "what": "The cross section and rate for the ionisation of osmium disulfide by electrons, with its polarisability, in the gas", "formula": "OsS2", "about": "Each species is calculated as one molecule in vacuum, in its lowest form found. Molecules are chosen to fill series, and some have never been made.", "series": ["The ions of MS2, in the gas", "The ions of OsSₙ, in the gas"], "method": {"structure": "The lowest form found of the neutral, a triplet, from starts that the learned potential OrbMol-v2 proposed. It was relaxed in ωB97X-D3(BJ), in PySCF.", "cross_section": "The binary-encounter-Bethe (BEB) model of Kim and Rudd (Phys. Rev. A 50, 3954), a formula with no fitted constant, on the binding and kinetic energies of Hartree–Fock orbitals from PySCF 2.15.1. Those are in def2-TZVP. The level with the largest share (75%) of the orbital that ωB97X-D3(BJ)'s ion lacks is moved to ωB97M-V's vertical ionisation energy, as is any that lies above that, and the others keep Hartree–Fock's energies, which are often too deep. The rates depend strongly on those levels, so they're rougher than the peak. It's the total over all the ions that a collision gives, but leaves out excitation followed by autoionisation. Orbitals of like energies are listed together. Atoms beyond Ne have that basis uncontracted, and SBKJC core potentials, after Huo and Kim (Chem. Phys. Lett. 319, 576). Ionisation from those cores is left out.", "on_G₀W₀'s_levels": "The same sum, on ωB97X-D3(BJ)'s orbitals in that basis, with their binding energies from PySCF's G₀W₀ (density-fitted, by analytic continuation), and with no level moved. Each estimates a band of the photoelectron spectrum, without spin–orbit coupling, though beyond about 20 eV a real band often breaks up into satellites. Levels that DFT puts deeper than 40 eV only keep DFT's energies, and are marked so. A level's make-up is Löwdin's, in the free atoms' orbitals. Each spin has levels of its own, which only roughly stand for the ion's multiplets.", "dipole_and_polarisability": "ωB97M-V without its VV10 term, in PySCF, with all electrons in x2c-TZVPPall and diffuse functions. The polarisability is the electronic part alone, from the dipole in small static fields."}, "checks_against_measurements": ["On 1 measured peak cross section of a transition metal's compound, BEB on Hartree–Fock's levels is off by 0.30 Å² (2.0%), but that is too few to judge. BEB on G₀W₀'s levels is off by 9.7%.", "The rates, and the cross sections away from the peak, aren't checked.", "On 23 measured first photoelectron bands of transition metals' compounds (mostly closed shells), G₀W₀ is off by a mean of 0.25 eV (2.6%) and at most 0.7 eV, which passes the limit of 5% that was set beforehand. Their deeper levels aren't checked.", "On 16 measured polarisabilities (of hydrides, halides, three metallocenes and OsO4), ωB97M-V is off by a mean of 0.31 Å³ (3.6%), which passes the limit of 6% that was set beforehand, as do its trends. It had no case like this one, so this counts as unchecked."], "doubts": ["Some of these results are doubtful; see the notes after them."], "vertical_ionisation_energy_eV": {"ωB97M-V": 8.83, "PBE0-D3(BJ)": 8.76, "r²SCAN-D4": 8.65, "B2GP-PLYP-D3(BJ)": 8.86, "CCSD(T)": 8.63}, "Hartree–Fock_orbitals_[binding_eV,kinetic_eV,electrons]": [[9.5, 24.6, 2, "moved to the ionisation energy"], [10.1, 40.4, 1], [10.5, 20.4, 1], [10.8, 21.5, 2], [11.0, 31.3, 1], [12.3, 23.4, 1], [13.4, 20.7, 1], [13.5, 29.7, 1], [13.7, 42.8, 1], [14.0, 47.4, 1], [14.5, 29.3, 1], [14.7, 46.6, 1], [14.8, 36.4, 1], [15.9, 40.7, 1], [24.5, 17.4, 1], [25.2, 16.0, 2], [26.9, 15.2, 1], [61.9, 56.7, 3], [66.6, 55.9, 3], [107.6, 43.0, 1], [111.0, 42.3, 1]], "BEB_cross_section_Å²": {"10 eV": 0.247, "12 eV": 1.1, "15 eV": 2.88, "20 eV": 5.88, "30 eV": 9.43, "50 eV": 11.9, "70 eV": 12.1, "100 eV": 11.5, "200 eV": 8.81, "500 eV": 5.06, "1000 eV": 3.04}, "its_peak": {"eV": 64, "Å²": 12.1}, "BEB_rate_coefficient_for_Maxwellian_electrons_m³_per_s": {"kT = 2 eV": {"value": 5.5e-16, "with_the_methods'_highest_and_lowest_ionisation_energies": [5.4e-16, 5.9e-16]}, "kT = 3 eV": {"value": 3.9e-15, "with_the_methods'_highest_and_lowest_ionisation_energies": [3.8e-15, 4e-15]}, "kT = 5 eV": {"value": 2.2e-14, "with_the_methods'_highest_and_lowest_ionisation_energies": [2.2e-14, 2.2e-14]}, "kT = 10 eV": {"value": 9.9e-14, "with_the_methods'_highest_and_lowest_ionisation_energies": [9.9e-14, 1e-13]}}, "on_G₀W₀'s_levels": {"G₀W₀_levels_[binding_eV,kinetic_eV,electrons,make-up]": [[8.8, 40.0, 1, "66% Os 5d, 23% Os 6s"], [8.9, 29.9, 1, "58% S 3p, 24% Os 5d"], [9.2, 30.8, 1, "69% S 3p, 29% Os 5d"], [9.5, 39.5, 1, "62% Os 5d, 22% Os 6s"], [10.0, 20.6, 1, "95% S 3p"], [10.5, 20.6, 1, "98% S 3p"], [10.7, 22.9, 1, "78% S 3p, 20% Os 5d"], [11.4, 25.9, 1, "69% S 3p, 27% Os 5d"], [11.6, 41.5, 1, "71% Os 5d, 28% S 3p"], [11.8, 30.6, 1, "50% Os 5d, 49% S 3p"], [12.2, 30.8, 1, "49% Os 5d, 49% S 3p"], [12.2, 32.8, 1, "50% S 3p, 39% Os 5d"], [12.7, 34.7, 1, "49% S 3p, 43% Os 5d"], [13.1, 35.7, 1, "47% Os 5d, 45% S 3p"], [13.2, 29.6, 1, "55% S 3p, 32% Os 5d"], [13.6, 34.7, 1, "51% Os 5d, 41% S 3p"], [21.3, 16.5, 2, "89% S 3s"], [21.9, 15.0, 2, "77% S 3s"], [56.7, 57.1, 2, "100% Os 5p", "DFT's"], [58.2, 56.5, 4, "99% Os 5p", "DFT's"], [98.4, 43.5, 2, "98% Os 5s", "DFT's"]], "BEB_cross_section_Å²": {"10 eV": 0.286, "12 eV": 1.36, "15 eV": 3.75, "20 eV": 7.09, "30 eV": 11.1, "50 eV": 13.7, "70 eV": 13.8, "100 eV": 13.0, "200 eV": 9.93, "500 eV": 5.66, "1000 eV": 3.39}, "its_peak": {"eV": 62, "Å²": 13.9}, "BEB_rate_coefficient_for_Maxwellian_electrons_m³_per_s": {"kT = 2 eV": 6.9e-16, "kT = 3 eV": 4.8e-15, "kT = 5 eV": 2.7e-14, "kT = 10 eV": 1.2e-13}, "agreement": "Its first level, at 8.83 eV, is 2% below ωB97M-V's vertical ionisation energy without its spin–orbit shift. Its peak is 15% above that on Hartree–Fock's levels, and its rate at kT = 3 eV is 25% above theirs."}, "in_ωB97M-V": {"dipole_moment_D": 1.08, "mean_polarisability_Å³": 13.1}, "atoms_in_ωB97X-D3(BJ)_Å": "Os 0.000 0.000 0.000; S -1.913 -0.462 0.546; S 1.081 -1.212 -1.238", "notes_on_the_results": {"doubts": ["In ωB97M-V, OsS2⁺ at the neutral's structure is a mixture of spins (⟨S²⟩ is 1.01, against 0.75 for a pure doublet), and no energy is corrected for that."]}, "run_times": ["ωB97X-D3(BJ) relaxations of a neutral species, with its vibrations, and its single points in four functionals and with spin–orbit coupling, and its ions at that structure, its Hartree–Fock orbitals and its dipole in small fields, in PySCF (3 atoms): 901 s on 4 vCPUs (AMD EPYC).", "ωB97X-D3(BJ) single points of a neutral and its cation, with the neutral's Hartree–Fock orbitals and G0W0 levels, in PySCF (3 atoms): 43 s on 4 vCPUs (AMD EPYC)."]}